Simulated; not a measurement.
{"formula": "NiGaAtO6", "space_group": "P-31c", "property": "refractive index and optical absorption", "method": {"name": "r²SCAN+U by independent particles, moved to HSE06's gap, without excitons, local fields, phonons or spin–orbit coupling", "program": "dft", "known_error": "We have no test on magnets, and in our tests on 54 other crystals with direct gaps over 1.2 eV, it missed the refractive index measured below the gap by 3% on average."}, "notes": ["In a magnet one shift for all transitions is crude, and those within an ion's own shell, which colour many such crystals, are missing. If p, d or f levels of At form a band edge, spin–orbit coupling mixes them, which can brighten a weak or forbidden transition, though not one that parity forbids, and can shrink the spread between polarisations.", "The onsets share the error of HSE06's gap. In our tests on 44 magnetic insulators of 3d metals, HSE06 missed the measured gap, mostly an edge of absorption, by 0.7 eV on average, and was usually too wide.", "The remaining notes are on the crystal's structure and ground state.", "Nearly all the compounds of At from which the hull is built are copies of like elements' compounds, so a missing competing phase is likelier than usual.", "Spin–orbit coupling, left out unless a result names it, is strong in At. In our r²SCAN tests it raised four astatides' formation energies by 0.2 eV per At atom, lowered KAtF₄'s by as much, and narrowed the astatides' gaps by up to 0.9 eV.", "In our tests on oxides of divalent Mn or Ni, the gap in r²SCAN with a U was mostly too narrow, by up to 1.8 eV.", "r²SCAN+U can choose the wrong magnetic order, or give one to a crystal that really has none."], "values": {"refractive_index_at_long_wavelengths": 2.25, "electronic_permittivity": 5.06, "refractive_index_at_589_nm": 2.5, "refractive_index_at_589_nm_by_polarisation": {"across c": 2.46, "along c": 2.59}, "birefringence_at_long_wavelengths": 0.077, "birefringence_at_589_nm": 0.128, "abbe_number": null, "onset_of_direct_absorption_at_1_per_μm_eV": 2.16, "onset_above_band_gap_eV": 0.36, "onset_of_direct_absorption_at_10_per_μm_eV": 2.76, "direct_absorption_at_589_nm_per_μm": 0, "efficiency_of_an_ideal_solar_cell_0.5_μm_thick_by_direct_absorption_percent": 15.2}, "structure": {"cell": {"a": 5.131, "c": 8.904}, "sites": [["Ni", "2b", 0, 0, 0], ["Ga", "2c", "1/3", "2/3", 0.25], ["At", "2d", "2/3", "1/3", 0.25], ["O", "12i", -0.0033, 0.3453, 0.6291]], "relaxed_in": "r²SCAN+U (U = 2.4 eV on Ni)", "starting_structure": "a guess, made by putting other elements into another crystal's structure, with its cell estimated from like compounds, by learned potentials and a fit to DFT's volumes"}, "ground_state": {"method": "r²SCAN+U", "program": "dft", "energy_above_hull_meV_per_atom": 175, "magnetic_order": "antiferromagnetic"}, "notes_on_the_results": {"notes": ["Every transition is moved up by 1.05 eV, which makes the least direct gap 2.12 eV, as in HSE06. The band gap in HSE06 is 1.80 eV, and without phonons nothing is absorbed between the two.", "The transition across r²SCAN+U's least direct gap, at Γ, is weak: its Kane energy 2|p|²/m is 0.86 eV, as a mean over polarisations (0.04 across c and 2.5 along c). That is summed over the 3 transitions within about 0.03 eV of the lowest. The first transition at that point whose mean Kane energy is 1 eV or more lies 0.58 eV higher.", "Some polarisation reaches 1 per μm at 2.13 eV, and at 2.47 eV all of them do, a spread of 0.34 eV. By axis, it is first reached at 2.47 eV across c and 2.13 eV along c.", "Up to 9 eV, the mean ε₂, smoothed by 0.1 eV, has peaks of 3.7 at 3.3 eV, 2.5 at 5.9 eV and 8.8 at 8.8 eV.", "The mean index rises by 0.2081 from 656 to 486 nm, for an Abbe number of 7.2, which doesn't count, since the crystal absorbs at or near those wavelengths.", "Sunlight (AM1.5G) offers 19.7 mA/cm² above the band gap of 1.80 eV, of which a film 500 nm thick on a mirror, with no reflection at its front, absorbs 11.1 by direct transitions. With only the radiative loss of a perfect absorber with that gap, a film's efficiency would be 15.2%. With so indirect a gap a real film also absorbs with a phonon's help, as silicon does, and could be far more efficient."]}, "run_times": {"this_property": ["HSE06 single point with band energies (18 atoms, 48 k-points, bands at 3 k-points, spin-polarised): 1.8 min on 16 vCPUs (Intel Xeon).", "r²SCAN+U single point with independent-particle optics, 2 runs (18 atoms, 320 k-points, spin-polarised): 53 s (1 k-point for the optics, 33 empty bands) and 22 min (58 empty bands, k·p interpolation between the k-points) on 16 vCPUs (Intel Xeon).", "Together these used 6.5 vCPU-hours."]}}